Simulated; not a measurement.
{"formula": "RbCl", "space_group": "Pm-3m", "property": "spin–orbit splittings at the band edges", "method": {"name": "r²SCAN with spin–orbit coupling", "program": "dft", "known_error": "In our tests on 11 semiconductors with no atom heavier than tellurium, r²SCAN's split-off energies were typically 5% under the measured ones (in Carrier and Wei, arXiv:cond-mat/0403409), while its gaps are usually too narrow, and its spin splittings have had only one test against measurement (Sakano et al., arXiv:1205.3005)."}, "notes": ["The bands, and so the gap, were made self-consistent with spin–orbit coupling, with no atom moved.", "The crystal has an inversion, which with time reversal keeps every level twofold, so no band's spins are split.", "The remaining notes are on the crystal's structure and ground state.", "The gap of a halide in r²SCAN+rVV10 is typically 25 to 35% too narrow, by our tests."], "structure": {"cell": {"a": 3.886}, "sites": [["Rb", "1a", 0, 0, 0], ["Cl", "1b", 0.5, 0.5, 0.5]], "relaxed_in": "r²SCAN+rVV10", "starting_structure": "a calculated one from the Materials Project"}, "values": {"r²SCAN_gap_without_the_coupling_eV": 5.94, "r²SCAN_gap_with_the_coupling_eV": 5.94, "valence_top_at": "M", "conduction_bottom_at": "Γ", "valence_spin_splitting_meV": 0, "valence_spin_splitting_coefficient_α_eV_Å": 0, "conduction_spin_splitting_meV": 0, "conduction_spin_splitting_coefficient_α_eV_Å": 0}, "measured": ["Measured on RbCl (NaCl type, Fm-3m): band gap 8.2 eV.", "Measured on RbCl (rocksalt, Fm-3m): band gap 8.2 eV (80 K, direct, Γ15(3/2)-Γ1 interband threshold, optical absorption).", "Measured on RbCl (Fm-3m): band gap 8.29 eV."], "ground_state": {"method": "r²SCAN+rVV10", "program": "dft", "energy_above_hull_meV_per_atom": 0, "magnetic_order": "none"}, "notes_on_the_results": {"notes": ["Without the coupling, neither edge is a threefold level that lies clear of the other bands, so no split-off energy is given."]}, "run_times": {"this_property": ["r²SCAN single point, 2 runs (2 atoms): 4 s (686 k-points) and 5 s (256 k-points) on 4 vCPUs.", "r²SCAN single point with band energies, 2 runs (2 atoms, 256 k-points): 3 s (bands at 6 k-points) and 5 s (bands at 45 k-points) on 4 vCPUs.", "r²SCAN+SOC single point with band energies (2 atoms, 256 k-points, with a search for the band edges over many further k-points): 5 s on 4 vCPUs (AMD EPYC).", "Together these used 88 vCPU-seconds."]}}